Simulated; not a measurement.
{"formula": "CrSiO3", "space_group": "C2/c", "property": "relaxed structure and formation energy", "method": {"name": "r²SCAN+U (U = 1 eV on Cr)", "program": "dft", "known_error": "On oxides and halides with a U in our tests, it missed measured formation enthalpies by 0.03 eV per atom and volumes by 1% on average. Its competing phases and elements may have used any of our builds. Put on one zero, their energies agreed within 0.13 meV per atom in nine of ten, but about one magnetic run in fifty ended in another state."}, "notes": ["The hull is built from a list of measured and predicted phases of these elements, in the same method. Most of those were relaxed by a learned potential and then loosely by DFT, which in a few left the potential's cell as it was.", "The energies of the metals with a U, and of O₂, F₂ and Cl₂, each have a shift that is fitted to measured formation enthalpies.", "A label such as Cr1 counts that element's sites, in the structure's order.", "The formation energy is relative to Cr's fitted energy, diamond Si and O₂'s fitted energy.", "Our list of phases has no other structure of this formula, so none was compared.", "In our tests on oxides, the gap in r²SCAN with a U missed measured ones by 0.5 eV on average, and was about as often too wide as too narrow.", "r²SCAN+U can choose the wrong magnetic order, or give one to a crystal that really has none."], "caution": "Some of these results are doubtful; see the notes after them.", "values": {"formation_energy_eV_per_atom": -2.553, "energy_above_hull_meV_per_atom": 110, "band_gap_eV": 0.95, "gap_is_direct": false, "least_direct_gap_eV": 1.13, "density_g_per_cm3": 3.69, "volume_Å3_per_atom": 11.52, "magnetic_order": "antiferromagnetic", "kind_of_order_is_decided_in_this_method": true, "net_moment_μB_per_formula_unit": 0.0, "dimensions_of_bonding": 3, "is_polar": false, "nearest_neighbours_Å": {"Si–O": 1.6, "Cr–O": 2.01}, "neighbours": {"Cr1": "6 O (2 at 2.03, 2 at 2.16 and 2 at 2.34 Å) [CrO₆ octahedron, uneven bonds, angles 79 to 96°]", "Cr2": "6 O (2 at 2.01, 2 at 2.16 and 2 at 2.66 Å)", "Si": "4 O at 1.60 to 1.65 Å [SiO₄ tetrahedron, angles 103 to 116°]", "O1": "1 Si at 1.62 Å and 3 Cr (1 at 2.03, 1 at 2.16 and 1 at 2.34 Å)", "O2": "1 Si at 1.60 Å and 2 Cr at 2.01 and 2.16 Å", "O3": "2 Si at 1.64 and 1.65 Å (143° apart) and 1 Cr at 2.66 Å"}, "shortest_distances_of_other_pairs_Å": {"Cr–Si": 2.96, "Cr–Cr": 3.07, "Si–Si": 3.12}, "lowest_mixture_of_other_formulas": [{"formula": "SiO2", "space_group": "P3_221", "share_of_atoms": 0.6, "formation_energy_eV_per_atom": -3.12, "structure_is_from": "the Materials Project"}, {"formula": "Cr2O3", "space_group": "R-3c", "share_of_atoms": 0.333, "formation_energy_eV_per_atom": -2.375, "structure_is_from": "the Materials Project"}, {"formula": "Cr", "share_of_atoms": 0.067}], "energy_above_that_mixture_meV_per_atom": 110}, "structure": {"cell": {"a": 10.095, "b": 9.217, "c": 5.317, "beta": 111.39}, "sites": [["Cr", "4e", 0, 0.0999, 0.25], ["Cr", "4e", 0, 0.7347, 0.25], ["Si", "8f", 0.2073, 0.4114, 0.2266], ["O", "8f", 0.1202, 0.0955, 0.6495], ["O", "8f", 0.1281, 0.2583, 0.1413], ["O", "8f", 0.1523, 0.4959, 0.4418]], "relaxed_in": "r²SCAN+U (U = 1 eV on Cr)", "before_relaxation": {"source": "a calculated one from the Open Quantum Materials Database", "space_group": "C2/c", "cell": {"a": 10.075, "b": 9.071, "c": 5.367, "beta": 111.15}, "sites": [["Cr", "4e", 0, 0.0972, 0.25], ["Cr", "4e", 0, 0.7274, 0.25], ["Si", "8f", 0.2077, 0.4108, 0.2267], ["O", "8f", 0.1194, 0.0953, 0.6505], ["O", "8f", 0.1296, 0.2545, 0.141], ["O", "8f", 0.1498, 0.4954, 0.4409]]}}, "notes_on_the_results": {"notes": ["DFT reaches this structure both by itself and after a learned potential has taken the relaxation's first steps. No distortion of lower symmetry was looked for, except any that an order of spins or orbitals brings, so the crystal may be unstable against one.", "Through its 6 O, Cr1 shares edges with 5 Cr, and corners with 6 Si. Through its 6 O, Cr2 shares edges with 3 Cr and 2 Si, and corners with 4 Si. Through its 4 O, Si shares an edge with 1 Cr, and corners with 5 Cr and 2 Si (Si–O–Si 143°).", "The lowest calculated mixture of competing phases rests on the fitted energy of Cr, with which that metal's compounds are usually off by 0.1 eV for each of its atoms, and seldom by over 0.3. Alloys and other metal-rich compounds of Cr are left out in r²SCAN+U, and one of them might lower the mixture.", "Occupations of the d shells' natural orbitals, out of 1 for each spin, with U = 1 eV on Cr: Cr1, majority 0.99 × 3, 0.98, 0.20 and minority 0.14, 0.09, 0.05, 0.04, 0.03; Cr2, majority 0.99 × 3, 0.98, 0.21 and minority 0.15, 0.07, 0.06, 0.05, 0.03.", "The electrons with a U may settle in several states, and this is the lowest that a search found in this cell.", "The band gap is indirect, from the zone-boundary point k = (1, 0, 0) to the zone-boundary point k = (0, 0, 0.5). The least direct gap lies at the zone-boundary point k = (0, 0, 0.5). Here k is in the reciprocal axes of the conventional cell."]}, "run_times": {"relaxation_and_ground_state": ["The learned potential PET-OMat, first guess at the structure, which DFT may not use (20 atoms): 17 s on 4 vCPUs (AMD EPYC).", "r²SCAN+U single point, 6 runs (20 atoms, spin-polarised): from 14 s to 20 s (both of those: 45 k-points) on 4 vCPUs (AMD EPYC), summing to 1.7 min.", "r²SCAN+U single point, 29 runs (spin-polarised): from 9 s (20 atoms, 90 k-points, light settings) to 23 s (40 atoms, 48 k-points, light settings) on 16 vCPUs (AMD EPYC), summing to 7.8 min.", "r²SCAN+U search for the lowest filling of the orbitals, 3 runs (20 atoms, 12 k-points, spin-polarised, light settings): 11 to 41 s each on 4 vCPUs (AMD EPYC), summing to 93 s.", "r²SCAN+U relaxation, 3 runs (20 atoms, spin-polarised): from 14 s (45 k-points, 6 steps) to 33 s (90 k-points, 8 steps) on 16 vCPUs (AMD EPYC), summing to 72 s.", "r²SCAN+U single point with band energies, 3 runs (20 atoms, 168 k-points, spin-polarised): from 23 s (bands at 15 k-points) to 52 s (bands at 173 k-points) on 16 vCPUs (AMD EPYC), summing to 1.7 min.", "Together these used 3.1 vCPU-hours."]}}